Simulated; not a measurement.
{"formula": "HoBi", "space_group": "Fm-3m", "property": "phonon spectrum", "method": {"name": "harmonic phonons by finite displacements in r²SCAN+rVV10", "program": "Our DFT code for the forces and phonopy 4.13 for the interpolation, with our own scripts for the force constants and sums", "known_error": "In our tests on crystals that r²SCAN makes metals without moments, the entropy at 298 K was typically 2% from the measured one and at worst 13% too low (13 crystals), the highest optical frequency at Γ, without any longitudinal shift, typically 4% and at worst 14% (14), and the zone's boundary wasn't tested."}, "notes": ["The force constants are from frozen waves at 8 distinct wavevectors, on a superlattice that is at least 17 Å across.", "The electrons are smeared by 0.15 eV, which weakens any anomaly that comes from the Fermi surface.", "The sums over the modes are given whether or not the crystal survives to each temperature, and leave out anharmonicity, thermal expansion and the electrons' part.", "The sums also lack the part of the 4f electrons that are held in the core.", "The k-points can move a metal's low modes far: in our tests a denser mesh raised one by half in one metal, and made a large imaginary one real in another.", "An instability that the Fermi surface causes between the calculated wavevectors could be missed, as could a weak one to a uniform strain.", "The Debye temperature is that of a Debye spectrum with the same mean frequency, and can lie far from the usual one, which rests on the sound waves.", "The dispersion's lines are in the reciprocal axes of the conventional cell, and run from Γ up to the wave that doubles the primitive cell. A point with * is interpolated, which is least sure for the lowest branches, and can make a real mode imaginary.", "The vibrations are calculated without spin–orbit coupling, which can shift them with such heavy atoms.", "Our tests of these vibrations against measurement had no crystal with a partly filled 4f shell in the core.", "The remaining notes are on the crystal's structure and ground state.", "Ho is calculated as trivalent, with its 4f electrons held in the core, so their moment and levels are left out. Its PAW file is pslibrary's, regenerated with an added f projector that was set by agreement with VASP.", "The ground state's values with spin–orbit coupling are our DFT code's without it, plus the changes that VASP finds in r²SCAN, since our DFT code can't add it with our PAW files that hold 4f electrons in the core."], "values": {"has_imaginary_modes": false, "highest_frequency_cm-1": 137, "optical_frequencies_at_gamma_cm-1": [119, 119, 119], "frequencies_at_zone_boundary_cm-1": {"X": [47, 47, 53, 115, 115, 128], "L": [86, 86, 91, 91, 106, 130]}, "dispersion_cm-1": {"(ζ, 0, 0)": {"ζ = 0": [0, 0, 0, 119, 119, 119], "ζ = 1/4*": [22, 22, 51, 120, 121, 121], "ζ = 1/2": [34, 34, 91, 107, 121, 121], "ζ = 3/4*": [43, 43, 76, 118, 118, 118], "ζ = 1": [47, 47, 53, 115, 115, 128]}, "(ζ, ζ, 0)": {"ζ = 0": [0, 0, 0, 119, 119, 119], "ζ = 1/4*": [30, 46, 60, 111, 122, 128], "ζ = 1/2": [45, 83, 95, 101, 117, 125], "ζ = 3/4*": [52, 66, 75, 109, 124, 127], "ζ = 1": [47, 47, 53, 115, 115, 128]}, "(ζ, ζ, ζ)": {"ζ = 0": [0, 0, 0, 119, 119, 119], "ζ = 1/8*": [27, 27, 37, 118, 118, 126], "ζ = 1/4": [50, 50, 68, 112, 112, 136], "ζ = 3/8*": [70, 70, 93, 103, 103, 136], "ζ = 1/2": [86, 86, 91, 91, 106, 130]}}, "density_of_states": {"bin_width_cm-1": 10, "percent_of_modes": [0, 0, 1, 2, 7, 10, 8, 7, 7, 10, 11, 15, 20, 3]}, "mean_frequency_cm-1": 92, "mean_frequency_by_element_cm-1": {"Ho": 94, "Bi": 90}, "debye_temperature_of_the_mean_frequency_K": 176, "widest_gap_cm-1": 0, "zero_point_energy_meV_per_atom": 17.0, "vibrational_free_energy_meV_per_atom": {"50 K": 16, "100 K": 8, "200 K": -24, "298 K": -67, "600 K": -245, "1000 K": -540}, "vibrational_entropy_J_per_K_mol_atoms": {"50 K": 8.8, "100 K": 21.5, "200 K": 37.4, "298 K": 47.1, "600 K": 64.4, "1000 K": 77.1}, "isochoric_heat_capacity_J_per_K_mol_atoms": {"50 K": 14.5, "100 K": 21.4, "200 K": 24.0, "298 K": 24.5, "600 K": 24.8, "1000 K": 24.9}, "isochoric_specific_heat_at_298_K_J_per_g_K": 0.131, "mean_on_site_force_constant_N_per_m": {"Ho": 94, "Bi": 109}, "rms_displacement_along_one_axis_at_298_K_Å": {"Ho": 0.091, "Bi": 0.084}, "rms_displacement_along_one_axis_at_0_K_Å": {"Ho": 0.036, "Bi": 0.032}}, "structure": {"cell": {"a": 6.24}, "sites": [["Ho", "4a", 0, 0, 0], ["Bi", "4b", 0.5, 0.5, 0.5]], "relaxed_in": "r²SCAN+rVV10", "starting_structure": "a measured one from the Crystallography Open Database"}, "ground_state": {"method": "r²SCAN+rVV10", "program": "our DFT code", "energy_above_hull_meV_per_atom": 0, "magnetic_order_without_4f_moments": "none"}, "notes_on_the_results": {"notes": ["The zone's boundary is listed only where a wave doubles the cell. The softest mode there has 55% of its kinetic energy on Bi and 45% on Ho, and moves the atoms mostly across the wavevector.", "The spectrum has no gap wider than 6 cm⁻¹."]}, "run_times": {"this_property": ["Our DFT code, r²SCAN+rVV10 single point (2 atoms, 16×16×16 k-mesh): 11 s on 4 vCPUs (Intel Xeon).", "Our DFT code, r²SCAN+rVV10 single point, 11 runs: from 13 s (4 atoms, 2,048 k-points) to 1.8 min (8 atoms, 1,024 k-points) on 16 vCPUs, summing to 9.7 min.", "phonopy, phonon spectrum and thermal properties from given force constants (2 atoms): 1 s on 4 vCPUs (Intel Xeon).", "phonopy, phonon density of states from given force constants (2 atoms): 2 s on 4 vCPUs (Intel Xeon).", "phonopy, phonon dispersion from given force constants (2 atoms): 2 s on 4 vCPUs (Intel Xeon).", "Together these used 2.6 vCPU-hours."]}}